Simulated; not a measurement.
{"material": "amorphous SiO₂/largely crystalline HfO₂ with an oxide layer of Sm, at 3.6×10¹⁴ cations/cm²", "family": "thinner and thicker dipole layers between amorphous silica and largely crystalline hafnia", "design": {"dopant": "Sm", "codopant": null, "share": 50, "cations": 4}, "added_cations_1e14_per_cm2": {"Sm": 3.63}, "method": "Learned potentials made this structure. NEP89 quenched the two films, and PET-MAD relaxed them, and then, with every mass set to 25 u, melted the middle of the stack at 5000 K, held it at 3200 K for 4.5 ps, cooled it to 1400 K in 9 ps and then to 100 K, and relaxed it. r²SCAN in our DFT code at 500 eV (PAW, Γ point, dipole correction) then relaxed it for up to 12 steps, towards 0.12 eV/Å. Atoms tagged 0 stayed where the potentials put them, and those tagged 2 moved as one body. The undoped stacks' and crystalline oxides' values were calculated beforehand in our DFT code, with the same PAW files. A threshold shift is the vacuum step of a blank, which is the same stack with a layer of HfO₂, less this stack's. The learned potential is poor for open 4f shells, so it melted Y in place of Sm, and only the DFT relaxation tells the two apart. There Sm is trivalent, with its 4f electrons held in the core, so their levels are left out of the gap. The blank's layer has as many cations as this one. What HSE06 adds to the blank is taken from a blank with eight. No cell was tested for whether bonds still join the silica to the hafnia.", "check_against_measurements": "At this dose the method failed its check. With La, Al and Y, mean shifts from the blank were 0.165 V off, where predicting no shift gives 0.166, though the three came out in the measured order. From the stack with no layer, which wasn't the check's zero, they were 0.05 V off. The measured values were interpolated or scaled from other doses, and the other elements and quantities are unchecked at this one. No measured shift was compared for Sm.", "limits": "There is no silicon channel, gate metal or fixed charge, and the layer was put at the interface by hand. The potentials have no explicit long-range electrostatics. PET-MAD's energies favour large dipoles more than r²SCAN's do, so it probably exaggerates differences between layers. The slab's free faces can set its gap. The melt's height is fixed by an assumed volume for each oxide, which the added thickness mostly repeats.", "note": "This is one small glass. Its step scatters from glass to glass by 0.6 to 1.2 V, depending on the layer, so only the mean of many is a prediction. A state's shares are as our DFT code divides it among the atoms, and another division would give other shares.", "caution": "Some of these results are doubtful; see the notes after them.", "zero_of_the_shifts": "The blank only adds HfO₂ to HfO₂, which should shift nothing, yet its vacuum step lies 0.21 ± 0.05 V from that of the stack with no layer, for an unknown cause. So the zero of these shifts is unsure by about that much, and those from the blank were mostly more negative than the measured ones.", "threshold_shift_of_all_cells_V": {"mean": -0.344, "standard_error": 0.074, "cells": 128, "mean_from_the_stack_with_no_layer": -0.13}, "r2SCAN": {"vacuum_step_hafnia_less_silica_eV": -2.286, "slab_gap_eV": 3.952, "highest_filled_state_shares": {"O": 0.96, "Si": 0.02, "Hf": 0.01, "Sm": 0.02}, "lowest_empty_state_shares": {"O": 0.39, "Si": 0.0, "Hf": 0.6, "Sm": 0.0}, "threshold_shift_V": 0.393, "largest_force_left_eV_per_angstrom": 0.074, "dopants": {"Sm": {"effective_coordination_number": 4.85, "oxygen_bond_angstrom": 2.333, "share_of_its_oxygens_on_Si": 0.68, "share_of_its_oxygens_on_Hf": 0.58}}, "Si_O_Si_bridges": 41, "oxygens_on_one_Si": 14, "O_O_bonds": 0}, "structure_from_the_learned_potentials": {"cell_angstrom": [10.5, 10.5, 28.0], "elements": "O O O Si O Si O Si O O O Si Si O Si O Si O O Si O O O Si Si O O O Si Si O Si O Si O Si O Si O Si O O Si O Si O O O O Si O O O O O O O O O O Si O Si O Si O O O O O Si O O O O O Hf O Hf Hf Hf Hf O O O O Hf O O Hf O O Hf O O Hf O O Hf O O O Hf O O O O Hf O Hf Hf O O O Hf O Hf O Hf O Hf O O Hf O O O O O O O O O O Hf Hf O Hf O Hf O O Hf O O Sm O Sm O Sm Sm O O O", "tags": "0001011001011100000101101101110001101010100110110100101011000011010100011111211122112121222222122211211121212212221112121112222121121121221221121111111111", "positions_angstrom": [[5.747, 2.725, 7.631], [1.735, 3.892, 5.663], [0.318, 4.396, 7.809], [6.248, 3.058, 9.136], [6.294, 5.914, 7.491], [4.238, 6.374, 15.126], [0.932, 3.982, 10.193], [0.259, 4.372, 6.182], [9.318, 0.576, 5.401], [9.803, 7.18, 12.44], [5.131, 6.697, 5.396], [10.431, 9.57, 14.0], [0.521, 5.201, 9.222], [2.407, 4.122, 12.405], [8.843, 1.992, 6.061], [10.344, 5.91, 5.779], [7.461, 5.685, 8.593], [9.013, 8.357, 6.041], [1.593, 8.544, 7.765], [7.034, 8.98, 10.882], [6.5, 4.325, 5.44], [5.825, 9.025, 9.757], [1.074, 8.444, 14.199], [5.953, 2.95, 6.042], [1.762, 7.901, 9.254], [6.68, 7.864, 12.055], [3.918, 0.04, 8.628], [9.841, 6.03, 10.046], [9.768, 7.5, 10.86], [4.371, 8.979, 8.985], [9.634, 3.344, 5.571], [9.035, 6.769, 6.243], [1.346, 0.962, 8.433], [1.052, 3.613, 11.758], [3.007, 6.177, 14.128], [6.416, 5.857, 5.862], [0.586, 8.291, 10.287], [2.049, 9.017, 6.282], [8.8, 1.913, 11.904], [10.226, 0.905, 8.464], [6.982, 6.42, 9.942], [4.352, 7.884, 7.734], [3.193, 3.701, 6.391], [1.719, 6.286, 9.039], [6.308, 6.369, 11.425], [0.735, 9.336, 5.425], [3.156, 8.422, 9.913], [4.76, 6.078, 11.472], [9.304, 1.963, 7.63], [7.224, 1.512, 11.45], [8.743, 6.346, 7.816], [9.842, 10.011, 7.737], [10.285, 4.295, 12.582], [4.4, 3.028, 5.478], [8.526, 8.52, 10.416], [3.531, 5.275, 6.872], [5.066, 3.56, 10.074], [5.549, 7.109, 14.563], [7.236, 1.981, 5.726], [2.794, 10.474, 6.39], [9.833, 9.723, 6.137], [7.792, 6.409, 5.288], [10.185, 1.034, 11.569], [8.864, 2.545, 14.548], [3.943, 6.858, 6.498], [9.877, 0.752, 10.023], [7.516, 4.09, 8.91], [7.733, 2.406, 16.67], [2.828, 7.73, 5.685], [3.059, 2.506, 7.513], [2.815, 0.906, 7.743], [7.069, 10.416, 11.66], [3.92, 2.249, 17.258], [6.546, 2.596, 12.461], [1.764, 2.87, 18.997], [10.391, 10.255, 12.508], [0.385, 5.63, 22.282], [5.446, 5.865, 18.331], [8.787, 0.772, 15.731], [0.286, 1.478, 18.591], [2.136, 8.294, 21.177], [7.384, 5.631, 22.282], [7.163, 10.211, 16.096], [0.48, 4.847, 15.685], [7.386, 6.883, 20.698], [5.776, 3.175, 19.015], [9.134, 8.294, 21.18], [8.034, 4.924, 17.563], [7.383, 4.159, 20.894], [5.632, 3.043, 21.184], [0.384, 9.409, 20.894], [9.133, 4.483, 22.709], [7.386, 0.378, 22.288], [7.382, 1.632, 20.706], [3.612, 7.308, 16.373], [0.385, 0.377, 22.288], [5.639, 9.731, 22.71], [2.134, 4.48, 22.712], [4.667, 4.136, 17.492], [3.041, 5.16, 17.918], [7.387, 9.412, 20.891], [5.882, 8.231, 19.017], [0.286, 7.292, 18.555], [0.28, 0.165, 15.228], [5.629, 1.675, 22.661], [7.43, 7.626, 16.879], [2.133, 6.923, 22.65], [1.358, 4.21, 17.453], [5.634, 6.926, 22.652], [3.883, 5.63, 22.28], [9.067, 4.004, 16.118], [3.881, 4.157, 20.892], [9.132, 9.729, 22.712], [9.136, 1.673, 22.661], [8.353, 3.831, 13.051], [8.923, 8.041, 19.018], [7.324, 6.464, 18.509], [2.132, 1.67, 22.663], [7.311, 9.448, 17.874], [5.632, 4.485, 22.706], [3.877, 0.758, 18.507], [0.131, 5.376, 18.328], [3.943, 9.471, 17.649], [2.132, 3.04, 21.187], [0.384, 6.882, 20.697], [3.885, 6.883, 20.697], [2.137, 9.728, 22.708], [9.148, 2.725, 19.166], [9.137, 6.924, 22.654], [6.051, 0.452, 18.557], [4.744, 4.874, 15.671], [0.384, 1.63, 20.705], [0.452, 8.019, 16.809], [2.164, 7.937, 19.044], [9.132, 3.042, 21.186], [4.039, 7.46, 18.328], [3.881, 1.631, 20.705], [5.637, 8.294, 21.178], [1.825, 0.296, 18.083], [3.887, 0.378, 22.288], [3.889, 9.41, 20.894], [8.964, 0.322, 17.88], [7.351, 2.059, 18.569], [0.384, 4.157, 20.895], [0.934, 1.997, 11.845], [0.924, 6.133, 13.832], [6.942, 1.773, 9.886], [4.574, 4.096, 12.046], [8.428, 5.211, 14.602], [1.992, 9.257, 16.266], [7.58, 7.437, 14.502], [7.056, 5.22, 12.31], [0.042, 2.6, 16.926], [8.859, 9.349, 14.414]]}, "structure_after_r2SCAN": {"cell_angstrom": [10.5, 10.5, 28.0], "elements": "O O O Si O Si O Si O O O Si Si O Si O Si O O Si O O O Si Si O O O Si Si O Si O Si O Si O Si O Si O O Si O Si O O O O Si O O O O O O O O O O Si O Si O Si O O O O O Si O O O O O Hf O Hf Hf Hf Hf O O O O Hf O O Hf O O Hf O O Hf O O Hf O O O Hf O O O O Hf O Hf Hf O O O Hf O Hf O Hf O Hf O O Hf O O O O O O O O O O Hf Hf O Hf O Hf O O Hf O O Sm O Sm O Sm Sm O O O", "tags": "0001011001011100000101101101110001101010100110110100101011000011010100011111211122112121222222122211211121212212221112121112222121121121221221121111111111", "positions_angstrom": [[5.747, 2.725, 7.631], [1.735, 3.892, 5.663], [0.318, 4.396, 7.809], [6.223, 3.083, 9.136], [6.294, 5.914, 7.491], [4.285, 6.292, 15.015], [0.846, 3.928, 10.13], [0.259, 4.372, 6.182], [9.318, 0.576, 5.401], [9.65, 7.177, 12.407], [5.131, 6.697, 5.396], [10.424, 9.518, 13.898], [0.496, 5.205, 9.206], [2.104, 4.258, 12.402], [8.843, 1.992, 6.061], [10.344, 5.91, 5.779], [7.461, 5.685, 8.593], [9.013, 8.357, 6.041], [1.593, 8.544, 7.765], [6.996, 8.975, 10.833], [6.5, 4.325, 5.44], [5.807, 9.01, 9.711], [1.063, 8.388, 14.05], [5.953, 2.95, 6.042], [1.742, 7.898, 9.256], [6.636, 7.864, 11.999], [3.918, 0.04, 8.628], [9.822, 6.033, 10.028], [9.712, 7.506, 10.825], [4.347, 8.977, 8.969], [9.634, 3.344, 5.571], [9.035, 6.769, 6.243], [1.346, 0.962, 8.433], [0.843, 3.601, 11.694], [3.127, 5.967, 13.968], [6.416, 5.857, 5.862], [0.556, 8.28, 10.288], [2.049, 9.017, 6.282], [8.708, 1.851, 11.884], [10.226, 0.905, 8.464], [7.004, 6.407, 9.948], [4.352, 7.884, 7.734], [3.193, 3.701, 6.391], [1.712, 6.277, 9.069], [6.243, 6.376, 11.377], [0.735, 9.336, 5.425], [3.135, 8.425, 9.906], [4.684, 6.163, 11.329], [9.304, 1.963, 7.63], [7.135, 1.481, 11.421], [8.743, 6.346, 7.816], [9.842, 10.011, 7.737], [10.034, 4.248, 12.434], [4.4, 3.028, 5.478], [8.492, 8.542, 10.365], [3.531, 5.275, 6.872], [5.063, 3.608, 10.088], [5.51, 7.131, 14.453], [7.236, 1.981, 5.726], [2.794, 10.474, 6.39], [9.833, 9.723, 6.137], [7.792, 6.409, 5.288], [10.11, 1.013, 11.545], [8.8, 2.455, 14.477], [3.943, 6.858, 6.498], [9.84, 0.75, 10.002], [7.516, 4.09, 8.91], [7.631, 2.279, 16.558], [2.828, 7.73, 5.685], [3.059, 2.506, 7.513], [2.815, 0.906, 7.743], [6.981, 10.392, 11.637], [3.79, 2.155, 17.08], [6.45, 2.55, 12.44], [1.661, 2.721, 18.876], [10.354, 10.206, 12.42], [0.272, 5.475, 22.142], [5.314, 5.73, 18.253], [8.758, 0.673, 15.625], [0.184, 1.31, 18.479], [2.023, 8.14, 21.037], [7.271, 5.476, 22.142], [7.107, 10.113, 15.968], [0.442, 4.614, 15.518], [7.272, 6.728, 20.558], [5.633, 3.0, 18.887], [9.021, 8.139, 21.04], [7.862, 4.745, 17.506], [7.269, 4.004, 20.754], [5.518, 2.888, 21.044], [0.27, 9.254, 20.754], [9.02, 4.328, 22.569], [7.272, 0.223, 22.148], [7.269, 1.477, 20.566], [3.58, 7.168, 16.254], [0.271, 0.222, 22.148], [5.526, 9.576, 22.569], [2.021, 4.326, 22.571], [4.636, 4.019, 17.326], [2.966, 4.977, 17.674], [7.274, 9.257, 20.75], [5.789, 8.097, 18.895], [0.185, 7.08, 18.391], [0.277, 0.101, 15.129], [5.516, 1.52, 22.52], [7.33, 7.488, 16.775], [2.019, 6.768, 22.509], [1.319, 3.985, 17.263], [5.521, 6.771, 22.512], [3.77, 5.476, 22.14], [8.986, 3.876, 16.073], [3.768, 4.002, 20.752], [9.019, 9.574, 22.572], [9.023, 1.518, 22.52], [8.184, 3.753, 13.025], [8.847, 7.869, 18.888], [7.2, 6.335, 18.39], [2.018, 1.516, 22.522], [7.219, 9.316, 17.713], [5.518, 4.33, 22.566], [3.805, 0.683, 18.37], [0.049, 5.165, 18.099], [3.892, 9.361, 17.567], [2.019, 2.885, 21.046], [0.271, 6.727, 20.556], [3.771, 6.728, 20.556], [2.023, 9.574, 22.567], [9.05, 2.574, 19.032], [9.023, 6.769, 22.514], [5.955, 0.325, 18.412], [4.859, 4.805, 15.538], [0.271, 1.476, 20.564], [0.339, 7.804, 16.639], [2.044, 7.776, 18.879], [9.019, 2.888, 21.045], [3.952, 7.351, 18.213], [3.768, 1.477, 20.564], [5.524, 8.14, 21.037], [1.767, 0.174, 18.021], [3.773, 0.223, 22.147], [3.776, 9.256, 20.753], [8.889, 0.166, 17.773], [7.246, 1.928, 18.44], [0.271, 4.003, 20.754], [0.84, 1.993, 11.857], [0.931, 5.992, 13.717], [6.886, 1.766, 9.862], [4.392, 4.202, 12.094], [8.337, 5.071, 14.592], [1.954, 9.14, 16.157], [7.616, 7.34, 14.292], [6.896, 5.244, 12.358], [-0.064, 2.393, 16.8], [8.856, 9.34, 14.326]]}, "notes_on_the_results": {"known_limit": "Where our DFT code holds a lanthanide's 4f shell in the core, it uses pslibrary's PAW files with an added f projector. That projector was set by agreement with VASP, so a repeat in VASP isn't wholly independent. "}, "run_times": ["melt and quench of 2 cells with the learned potential PET-MAD, 64 runs (154 atoms): 2,962 to 6,970 s each on 4 vCPUs (AMD EPYC).", "r²SCAN relaxation in our DFT code, 128 runs (154 atoms): 125 to 928 s each on 16 vCPUs (AMD EPYC, Intel Xeon).", "HSE06 single point in our DFT code, 4 runs (154 atoms): 391 to 704 s each on 16 vCPUs (AMD EPYC, Intel Xeon)."]}